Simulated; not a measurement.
{"formula": "BiAl2Se4", "space_group": "P4/nnc", "property": "point defect", "of": {"defect": "Se vacancy"}, "method": {"name": "DD-RSH-CAM supercell at one k-point, with the atoms held where r²SCAN+rVV10 left them after a search in PBEsol, and corrected for its size", "program": "VASP 6.6.1, with our DFT code for the band gap and the permittivities, and pydefect 0.10.1 for the correction", "known_error": "Seven anion vacancies' levels were 0.2 eV from measured ones on average."}, "notes": ["Charges from +2 to −4 were calculated, in a supercell of 56 atoms whose images lie 11.0 Å apart. There, at one mean-value k-point, away from Γ, VASP relaxed 27 defect structures with PBEsol, and then, with r²SCAN+rVV10, the best at each charge that the defect held. A relaxation stops, often at its first step in the second functional, once it is predicted to gain under 4 meV more in the first or 8 meV in the second, and that gain is counted. One that runs out of steps may have up to 50 meV left. The size correction (after Kumagai and Oba) uses a static permittivity of 8.7 to 17.3 by axis.", "VASP then ran DD-RSH-CAM on six of the defect's structures and on the perfect cell, with the atoms held. Those are the states that were stable in r²SCAN or might become so, and the hybrid hasn't tested any other charge. The valence-band top is the perfect cell's highest level, moved by r²SCAN's step from its k-point to the true top, and the gap of 3.3 eV is DD-RSH-CAM's by our DFT code. These values leave out spin–orbit coupling, which narrows the ground state's gap by 0.87 eV. DD-RSH-CAM's share of exact exchange falls from 100% at short range to 14% at long range, which is the inverse of the crystal's electronic permittivity, and is half way between at 0.4 Å.", "The remaining notes are on the crystal's structure and ground state.", "Without spin–orbit coupling, the gap in r²SCAN+rVV10 of a compound of Pb, Bi or Po can be far wider than the real one, as it is in PbTe and Bi₂Te₃.", "With spin–orbit coupling a gap in r²SCAN+rVV10 is usually too narrow, so it needn't be nearer the real one than the gap without."], "caution": "Some of these results are doubtful; see the notes after them.", "structure": {"origin_choice": 2, "cell": {"a": 7.793, "c": 12.445}, "sites": [["Bi", "4e", 0.25, 0.25, 0.1235], ["Al", "4c", 0.25, 0.75, 0.75], ["Al", "4d", 0.25, 0.75, 0], ["Se", "16k", 0.0785, 0.5893, 0.1253]], "relaxed_in": "r²SCAN+rVV10", "starting_structure": "a calculated one from the Materials Project"}, "values": {"host_band_gap_eV": 3.3, "stable_charges": [2, 0, -2, -3], "transition_levels": [{"charges": "+2/0", "above_valence_band_eV": 1.76, "below_conduction_band_eV": 1.54}, {"charges": "0/-2", "above_valence_band_eV": 1.94, "below_conduction_band_eV": 1.36}, {"charges": "-2/-3", "above_valence_band_eV": 2.65, "below_conduction_band_eV": 0.65}]}, "ground_state": {"method": "r²SCAN+rVV10", "program": "our DFT code", "energy_above_hull_meV_per_atom": 0, "magnetic_order": "none"}, "notes_on_the_results": {"notes": ["As the Fermi level rises through the gap, the defect's charge goes from +2 to 0, then −2, then −3. (+2/0) lies 1.76 eV above the valence-band top and 1.54 eV below the conduction-band bottom. It takes more than one electron at once (negative U), and there the charge +1 lies 0.42 eV higher. (0/−2) lies 1.94 eV above the valence-band top and 1.36 eV below the conduction-band bottom. It takes more than one electron at once (negative U), and there the charge −1 lies 0.39 eV higher. (−2/−3) lies 2.65 eV above the valence-band top and 0.65 eV below the conduction-band bottom.", "Counting from the valence-band top, the study from r²SCAN+rVV10's energies, in HSE06's gap of 3.0 eV, has (+2/0) at 1.39 eV; (0/−2) at 1.77 eV; (−2/−3) at 2.43 eV. That puts (+2/0) 1.63 eV, (0/−2) 1.24 eV and (−2/−3) 0.59 eV below HSE06's conduction-band bottom.", "At a charge of 0, its 2 nearest Al (at first 2.40 Å away) move about 0.05 Å inwards. At a charge of −2, one Bi atom nearby moves 3.2 Å, into the empty site, and then has 2 Al at 2.68 Å and 1 Bi at 3.00 Å, while one other Bi atom moves 1.9 Å towards the site. At a charge of +2, one Al atom nearby moves 1.3 Å away from the site, and then has 4 Se at 2.33 to 2.63 Å, while one other Al atom moves 1.2 Å away from the site. At a charge of −3, with one unpaired electron and 87% of the atoms' spin on one Bi, one Bi atom nearby moves 3.3 Å, into the empty site, and then has 2 Al at 2.69 Å and 1 Bi at 3.04 Å, while one other Bi atom moves 2.9 Å.", "At a charge of −2 and −3 it has in effect become Bi on Se's site beside a vacancy of Bi. No barrier to that change was calculated, so a plain vacancy may persist, with other levels. Only the nearest neighbours are listed, so longer bonds may be left out.", "The remaining notes are on the crystal's structure and ground state.", "The ground state's band edges weren't searched for again with spin–orbit coupling, so its gap with that may be too wide."]}, "run_times": {"this_property": ["Our DFT code, r²SCAN DFPT permittivity and Born charges with their ground state (28 atoms, 36 k-points, further k-points of its own for the field's response): 85 s on 4 vCPUs (AMD EPYC 9R45).", "Our DFT code, RPA@r²SCAN dielectric matrix at one q-point with its ground state (28 atoms, 1 k-point, 3,153 empty bands, 100 eV screening cutoff): 2.2 min on 16 vCPUs (AMD EPYC).", "Our DFT code, DD-RSH-CAM single point (28 atoms, 18 k-points): 2.9 min on 32 vCPUs (AMD EPYC).", "Our DFT code, DD-RSH-CAM's screened stand-in single point with band energies (28 atoms, 18 k-points, bands at 4 k-points): 4.1 min on 32 vCPUs (AMD EPYC).", "Our DFT code, r²SCAN single point (28 atoms, 18 k-points): 23 s on 4 vCPUs (AMD EPYC).", "Our DFT code, r²SCAN single point (28 atoms, 75 k-points): 14 s on 16 vCPUs (AMD EPYC).", "Our DFT code, r²SCAN single point with band energies, 6 runs (28 atoms, 18 k-points): from 11 s (bands at 8 k-points) to 19 s (bands at 30 k-points) on 16 vCPUs (AMD EPYC), summing to 1.7 min.", "Our DFT code, r²SCAN single point with band energies (28 atoms, 32 k-points, bands at 4 k-points): 33 s on 4 vCPUs (AMD EPYC).", "Our DFT code, HSE06 single point with band energies (28 atoms, 18 k-points, bands at 5 k-points): 3.6 min on 32 vCPUs (AMD EPYC).", "Our DFT code, r²SCAN DFPT Γ-point phonons, permittivity and Born charges with their ground state (28 atoms, 36 k-points, further k-points of its own for the field's response): 2.7 min on 16 vCPUs (AMD EPYC).", "pydefect, finite-size charge corrections, 32 runs: 2 to 3 s each on 4 vCPUs, summing to 74 s.", "Its runs, timed or not, include those on the perfect crystal, and the semilocal search for the defect's structures."]}}